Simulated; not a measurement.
{"formula": "Ti3Pd4In", "space_group": "Pmma", "property": "relaxed structure and formation energy", "method": {"name": "r²SCAN", "program": "dft", "known_error": "On alloys and other crystals with few anions or none in our tests, it missed measured formation enthalpies by 0.05 eV per atom and volumes by 1.5% on average. Its competing phases and elements may have used any of our builds. Put on one zero, their energies agreed within 0.13 meV per atom in nine of ten, but about one magnetic run in fifty ended in another state."}, "notes": ["A learned potential took the relaxation's first steps, and DFT finished it. No distortion of lower symmetry was looked for, except any that an order of spins or orbitals brings, so the crystal may be unstable against one.", "The hull is built from a list of measured and predicted phases of these elements, in the same method. Most of those were relaxed by a learned potential and then loosely by DFT, which in a few left the potential's cell as it was.", "In our tests the cohesive energies of 22 transition metals missed by 0.4 eV per atom on average, and a compound carries its elements' errors in proportion.", "The states at the Fermi level are averaged over about 0.1 eV.", "A label such as Ti1 counts that element's sites, in the structure's order.", "The formation energy is relative to ω-Ti (lower in r²SCAN than its usual form), fcc Pd (ferromagnetic in r²SCAN, unlike the real metal; the moments lower that metal by about 10 meV per Pd atom) and tetragonal In.", "Our list of phases has no other structure of this formula, so none was compared.", "r²SCAN can give a metal moments that are too large, or that the real one lacks, and can choose the wrong order."], "caution": "Some of these results are doubtful; see the notes after them.", "values": {"formation_energy_eV_per_atom": -0.549, "energy_above_hull_meV_per_atom": 38, "cohesive_energy_eV_per_atom": 4.66, "band_gap_eV": 0.0, "states_at_fermi_level_per_eV_per_atom": 0.66, "unenhanced_sommerfeld_coefficient_mJ_per_K2_per_mol_of_atoms": 1.55, "density_g_per_cm3": 8.87, "volume_Å3_per_atom": 16.0, "magnetic_order": "ferromagnetic", "kind_of_order_is_decided_in_this_method": false, "net_moment_μB_per_formula_unit": 2.67, "dimensions_of_bonding": 3, "is_polar": false, "nearest_neighbours_Å": {"Ti–Pd": 2.71, "Pd–In": 2.81}, "neighbours": {"Ti1": "8 Pd (4 at 2.76 and 4 at 2.77 Å), 2 In at 2.91 Å and 2 Ti at 2.99 Å [cuboctahedron]", "Ti2": "8 Pd (2 at 2.71, 4 at 2.75 and 2 at 2.83 Å) and 4 Ti (2 at 2.91 and 2 at 2.99 Å) [anticuboctahedron]", "Ti3": "8 Pd (2 at 2.71, 4 at 2.78 and 2 at 2.92 Å), 2 Ti at 2.91 Å and 2 In at 3.03 Å [anticuboctahedron]", "Pd1": "6 Ti (2 at 2.75, 2 at 2.77 and 2 at 2.78 Å), 2 In at 2.81 Å and 4 Pd (1 at 2.82, 2 at 2.95 and 1 at 2.99 Å) [cuboctahedron]", "Pd2": "6 Ti at 2.71 to 2.92 Å, 2 In at 2.81 Å and 4 Pd (1 at 2.82, 2 at 2.95 and 1 at 2.99 Å) [anticuboctahedron]", "In": "8 Pd at 2.81 Å and 4 Ti (2 at 2.91 and 2 at 3.03 Å) [cuboctahedron]"}, "lowest_mixture_of_other_formulas": [{"formula": "Pd2TiIn", "space_group": "Fm-3m", "share_of_atoms": 0.5, "formation_energy_eV_per_atom": -0.619, "structure_is_from": "the Materials Project"}, {"formula": "Ti2Pd3", "space_group": "Cmcm", "share_of_atoms": 0.312, "formation_energy_eV_per_atom": -0.616, "structure_is_from": "the Materials Project"}, {"formula": "Ti2Pd", "space_group": "I4/mmm", "share_of_atoms": 0.188, "formation_energy_eV_per_atom": -0.453, "structure_is_from": "the Materials Project"}], "energy_above_that_mixture_meV_per_atom": 38}, "structure": {"cell": {"a": 9.237, "b": 5.81, "c": 4.771}, "sites": [["Ti", "2a", 0, 0, 0], ["Ti", "2e", 0.25, 0, 0.3985], ["Ti", "2f", 0.25, 0.5, 0.4107], ["Pd", "4h", 0, 0.2429, 0.5], ["Pd", "4k", 0.25, 0.2423, 0.8845], ["In", "2b", 0, 0.5, 0]], "relaxed_in": "r²SCAN", "before_relaxation": {"source": "a calculated one from the Alexandria database", "space_group": "Pmma", "cell": {"a": 9.316, "b": 5.818, "c": 4.807}, "sites": [["Ti", "2a", 0, 0, 0], ["Ti", "2e", 0.25, 0, 0.403], ["Ti", "2f", 0.25, 0.5, 0.4139], ["Pd", "4h", 0, 0.2423, 0.5], ["Pd", "4k", 0.25, 0.241, 0.8892], ["In", "2b", 0, 0.5, 0]]}}, "notes_on_the_results": {"notes": ["The magnetic order is undecided, since the lowest states are too close to rank with confidence."]}, "run_times": {"relaxation_and_ground_state": ["The learned potential PET-MAD, first guess at the structure, which DFT may not use (16 atoms): 15 s on 4 vCPUs (AMD EPYC).", "r²SCAN single point, 2 runs (16 atoms): 13 s (120 k-points, light settings) and 15 s (36 k-points, spin-polarised) on 4 vCPUs.", "r²SCAN single point, 38 runs (spin-polarised): from 10 s (16 atoms, 120 k-points, light settings) to 3.4 min (32 atoms, 192 k-points) on 16 vCPUs, summing to 28 min.", "r²SCAN relaxation, 3 runs (spin-polarised): from 33 s (16 atoms, 144 k-points, 6 steps) to 5.5 min (32 atoms, 72 k-points, 7 steps) on 16 vCPUs, summing to 7.3 min.", "r²SCAN single point, 3 runs (16 atoms, 120 k-points, spin-polarised, light settings): 37 s to 1.7 min each on 16 vCPUs, summing to 3.9 min.", "r²SCAN single point with band energies (16 atoms, 384 k-points, bands at 180 k-points, spin-polarised): 63 s on 16 vCPUs (AMD EPYC).", "Together these used 11 vCPU-hours."]}}